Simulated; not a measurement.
{"formula": "K3LiIrO4", "space_group": "C2/c", "property": "phonon spectrum", "method": {"name": "harmonic phonons by finite displacements in r²SCAN", "program": "The DFT code for the forces and phonopy 4.13 for the interpolation, with our own scripts for the force constants and sums", "known_error": "In our tests of r²SCAN on magnetic insulators, mostly with a U, the highest optical frequency at Γ, without any longitudinal shift, was typically 1% from the measured one and at worst 35% (17 crystals), and the entropy, which lacks the spins' part, up to 22% too low (4)."}, "notes": ["The force constants are from frozen waves at 6 distinct wavevectors, on a superlattice that is at least 11 Å across.", "The LO–TO splitting is from Born charges and ε∞ found by perturbation theory with PBEsol+U, on the crystal as relaxed in PBEsol+U, with a U of 2.5 eV on Ir, so the longitudinal modes and the highest frequency are less sure than the rest.", "The sums over the modes are given whether or not the crystal survives to each temperature, and leave out anharmonicity, thermal expansion and the spins' part.", "An instability between the calculated wavevectors could be missed, as could a weak one to a uniform strain.", "The Debye temperature is that of a Debye spectrum with the same mean frequency, and can lie far from the usual one, which rests on the sound waves.", "Wavevectors q are in the reciprocal axes of the conventional cell.", "The values leave out spin–orbit coupling.", "The remaining notes are on the crystal's structure and ground state.", "With spin–orbit coupling a gap in r²SCAN is usually too narrow, so it needn't be nearer the real one than the gap without.", "The magnetic orders were compared without spin–orbit coupling, which is strong on Ir, and can change which is lowest.", "r²SCAN can choose the wrong magnetic order, or give one to a crystal that really has none."], "caution": "Some of these results are doubtful; see the notes after them.", "structure": {"cell": {"a": 10.671, "b": 9.657, "c": 5.876, "beta": 104.23}, "sites": [["K", "4e", 0, 0.0953, 0.25], ["K", "8f", 0.1545, 0.4111, 0.4751], ["Li", "4e", 0, 0.7691, 0.25], ["Ir", "4c", 0.25, 0.25, 0], ["O", "8f", 0.0886, 0.3237, 0.0296], ["O", "8f", 0.1575, 0.1381, 0.7436]], "relaxed_in": "r²SCAN", "starting_structure": "a calculated one from the Materials Project"}, "values": {"has_imaginary_modes": false, "highest_frequency_cm-1": 716, "optical_frequencies_at_gamma_cm-1": [61, 79, 81, 84, 93, 102, 106, 111, 113, 116, 121, 121, 131, 133, 137, 138, 139, 145, 147, 151, 159, 175, 175, 183, 188, 197, 220, 240, 246, 256, 259, 328, 341, 363, 387, 433, 458, 475, 488, 491, 505, 553, 595, 609, 614, 616, 622, 627, 635, 710, 711], "frequencies_at_zone_boundary_cm-1": {"q = (1, 0, 0)": [27, 51, 59, 59, 65, 66, 77, 82, 93, 108, 115, 118, 122, 126, 127, 130, 130, 133, 139, 140, 143, 154, 160, 163, 173, 173, 177, 191, 202, 238, 246, 251, 254, 257, 328, 331, 362, 390, 433, 459, 472, 489, 491, 504, 553, 606, 609, 610, 629, 631, 643, 677, 711, 715], "q = (1/2, 1/2, 0)": [45, 49, 61, 63, 67, 80, 84, 84, 98, 102, 104, 111, 119, 120, 126, 127, 131, 133, 138, 144, 154, 155, 155, 173, 175, 180, 181, 184, 202, 212, 228, 229, 270, 278, 330, 333, 374, 375, 448, 451, 477, 478, 501, 501, 583, 606, 609, 613, 623, 627, 648, 668, 711, 711], "q = (1/2, 1/2, 1/2)": [50, 59, 67, 71, 79, 80, 88, 91, 96, 97, 101, 104, 110, 115, 116, 123, 129, 130, 140, 140, 145, 148, 162, 163, 176, 177, 184, 193, 208, 209, 249, 252, 255, 256, 328, 340, 363, 390, 432, 464, 473, 488, 491, 505, 554, 604, 608, 615, 624, 630, 632, 660, 710, 712], "q = (0, 0, 1/2)": [56, 56, 69, 69, 76, 76, 85, 85, 101, 101, 109, 109, 115, 115, 121, 121, 126, 126, 143, 143, 147, 147, 158, 158, 180, 180, 191, 191, 204, 204, 225, 225, 275, 275, 336, 336, 374, 374, 450, 450, 477, 477, 501, 501, 593, 593, 608, 608, 628, 628, 643, 643, 710, 710], "q = (1, 0, 1/2)": [65, 65, 75, 75, 81, 81, 91, 91, 98, 98, 102, 102, 108, 108, 122, 122, 131, 131, 138, 138, 143, 143, 160, 160, 179, 179, 188, 188, 204, 204, 225, 225, 283, 283, 330, 330, 374, 374, 452, 452, 477, 477, 501, 501, 583, 583, 613, 613, 622, 622, 652, 652, 712, 712]}, "dispersion_cm-1": {"(ζ, 0, 0)": {"ζ = 0": [0, 0, 0, 65, 79, 81, 85, 93, 106, 111, 113, 116, 121, 121, 122, 131, 133, 137, 138, 139, 145, 147, 155, 159, 175, 175, 183, 188, 197, 220, 241, 245, 256, 259, 328, 342, 367, 387, 433, 458, 475, 488, 491, 505, 595, 601, 614, 616, 622, 625, 635, 686, 710, 711], "ζ = 1/2*": [20, 31, 63, 64, 76, 77, 84, 88, 99, 100, 107, 114, 121, 122, 127, 128, 131, 134, 140, 140, 144, 154, 160, 161, 173, 176, 184, 190, 201, 214, 223, 238, 271, 274, 326, 335, 373, 376, 449, 450, 477, 478, 501, 501, 582, 605, 611, 612, 627, 632, 636, 682, 711, 715], "ζ = 1": [27, 51, 59, 59, 65, 66, 77, 82, 93, 108, 115, 118, 122, 126, 127, 130, 130, 133, 139, 140, 143, 154, 160, 163, 173, 173, 177, 191, 202, 238, 246, 251, 254, 257, 328, 331, 362, 390, 433, 459, 472, 489, 491, 504, 553, 606, 609, 610, 629, 631, 643, 677, 711, 715]}, "(0, ζ, 0)": {"ζ = 0": [0, 0, 0, 61, 79, 82, 84, 93, 102, 106, 111, 113, 117, 121, 121, 133, 137, 137, 138, 139, 147, 151, 159, 168, 175, 177, 183, 188, 197, 222, 240, 245, 259, 276, 330, 341, 363, 387, 433, 458, 475, 489, 491, 505, 553, 609, 614, 616, 622, 625, 627, 656, 710, 711], "ζ = 1/2*": [23, 41, 60, 65, 72, 74, 82, 84, 87, 102, 116, 117, 121, 121, 124, 129, 133, 135, 136, 145, 149, 155, 157, 171, 172, 176, 177, 191, 206, 218, 242, 250, 255, 270, 331, 336, 363, 388, 433, 458, 473, 489, 490, 504, 554, 603, 609, 614, 626, 628, 642, 664, 711, 712], "ζ = 1": [27, 51, 59, 59, 65, 66, 77, 82, 93, 108, 115, 118, 122, 126, 127, 130, 130, 133, 139, 140, 143, 154, 160, 163, 173, 173, 177, 191, 202, 238, 246, 251, 254, 257, 328, 331, 362, 390, 433, 459, 472, 489, 491, 504, 553, 606, 609, 610, 629, 631, 643, 677, 711, 715]}, "(0, 0, ζ)": {"ζ = 0": [0, 0, 0, 72, 79, 81, 92, 93, 106, 106, 111, 113, 116, 121, 122, 131, 133, 137, 139, 139, 145, 147, 159, 170, 175, 175, 183, 188, 197, 220, 245, 253, 256, 259, 328, 342, 365, 387, 433, 458, 475, 488, 491, 505, 575, 595, 614, 616, 622, 627, 635, 659, 710, 711], "ζ = 1/4*": [29, 37, 51, 68, 70, 85, 90, 94, 97, 107, 110, 110, 116, 120, 123, 127, 130, 134, 138, 143, 144, 147, 152, 167, 178, 178, 187, 189, 199, 214, 233, 237, 267, 270, 331, 341, 368, 382, 439, 457, 475, 482, 496, 504, 580, 598, 609, 618, 620, 628, 636, 655, 710, 710], "ζ = 1/2": [56, 56, 69, 69, 76, 76, 85, 85, 101, 101, 109, 109, 115, 115, 121, 121, 126, 126, 143, 143, 147, 147, 158, 158, 180, 180, 191, 191, 204, 204, 225, 225, 275, 275, 336, 336, 374, 374, 450, 450, 477, 477, 501, 501, 593, 593, 608, 608, 628, 628, 643, 643, 710, 710]}}, "density_of_states": {"bin_width_cm-1": 40, "percent_of_modes": [1, 9, 16, 16, 10, 6, 5, 0, 4, 4, 1, 5, 5, 1, 2, 10, 3, 4]}, "mean_frequency_cm-1": 285, "mean_frequency_by_element_cm-1": {"K": 130, "Li": 484, "Ir": 148, "O": 386}, "debye_temperature_of_the_mean_frequency_K": 547, "widest_gap_cm-1": 48, "branch_groups": [{"branches": 34, "range_cm-1": [0, 283], "kinetic_energy_percent": {"K": 53, "O": 30, "Ir": 15}}, {"branches": 2, "range_cm-1": [325, 346], "kinetic_energy_percent": {"O": 60, "Li": 32}}, {"branches": 2, "range_cm-1": [362, 390], "kinetic_energy_percent": {"O": 80, "Li": 13}}, {"branches": 2, "range_cm-1": [432, 464], "kinetic_energy_percent": {"O": 91}}, {"branches": 4, "range_cm-1": [472, 505], "kinetic_energy_percent": {"Li": 61, "O": 38}}, {"branches": 8, "range_cm-1": [553, 686], "kinetic_energy_percent": {"O": 69, "Li": 25}}, {"branches": 2, "range_cm-1": [708, 716], "kinetic_energy_percent": {"O": 98}}], "zero_point_energy_meV_per_atom": 53.0, "vibrational_free_energy_meV_per_atom": {"50 K": 53, "100 K": 49, "200 K": 35, "298 K": 11, "600 K": -100, "1000 K": -303}, "vibrational_entropy_J_per_K_mol_atoms": {"50 K": 3.0, "100 K": 9.0, "200 K": 19.2, "298 K": 26.8, "600 K": 42.4, "1000 K": 54.7}, "isochoric_heat_capacity_J_per_K_mol_atoms": {"50 K": 5.8, "100 K": 11.7, "200 K": 17.5, "298 K": 20.5, "600 K": 23.6, "1000 K": 24.4}, "isochoric_specific_heat_at_298_K_J_per_g_K": 0.486, "mean_on_site_force_constant_N_per_m": {"K": 44, "Li": 102, "Ir": 525, "O": 181}, "rms_displacement_along_one_axis_at_298_K_Å": null, "rms_displacement_along_one_axis_at_0_K_Å": null, "rms_displacement_by_axis_at_298_K_Å": null}, "ground_state": {"method": "r²SCAN", "program": "dft", "energy_above_hull_meV_per_atom": 0, "magnetic_order": "antiferromagnetic"}, "notes_on_the_results": {"notes": ["No mode is imaginary at the wavevectors that were calculated. Between them the interpolation dips to 4i cm⁻¹ in a few modes, which is probably its own error.", "The optical frequencies at Γ are without the shift of the longitudinal modes, which takes none above the highest.", "The zone's boundary is listed only where a wave doubles the cell. The softest mode there has 57% of its kinetic energy on Ir, 22% on K and 19% on O.", "The displacements are unsettled and may be far off, and the sums at 50 to 200 K are less sure than the rest, since they rest on the longest waves, which the interpolation makes too soft.", "The forces are those of its calculated antiferromagnetic order at 0 K.", "The dispersion's lines are in the reciprocal axes of the conventional cell, and run from Γ up to the wave that doubles the primitive cell. A point with * is interpolated, which is least sure for the lowest branches, and can make a real mode imaginary. At ζ = 0 the longitudinal modes have their shift for that direction. Here the interpolation may well make the lowest modes too soft.", "The remaining notes are on the crystal's structure and ground state.", "The ground state's band edges weren't searched for again with spin–orbit coupling, so its gap with that may be too wide.", "Without a U, the gap in r²SCAN of a compound with moments on an open d shell can be several times too narrow."]}, "run_times": {"this_property": ["r²SCAN single point, 136 runs (spin-polarised): from 20 s (36 atoms, 48 k-points) to 2.2 min (72 atoms, 24 k-points) on 16 vCPUs, summing to 1.8 h.", "PBEsol+U single point, 3 runs (36 atoms, spin-polarised): from 11 s (20 k-points) to 21 s (72 k-points) on 16 vCPUs (AMD EPYC), summing to 46 s.", "PBEsol+U search for the lowest filling of the orbitals (36 atoms, 6 k-points, spin-polarised, light settings): 13 s on 4 vCPUs (AMD EPYC).", "PBEsol+U relaxation (36 atoms, 20 k-points, spin-polarised, 5 steps): 19 s on 16 vCPUs (AMD EPYC).", "PBEsol+U single point with band energies, 2 runs (36 atoms, 72 k-points, spin-polarised): 38 s (bands at 26 k-points) and 65 s (bands at 70 k-points) on 16 vCPUs (AMD EPYC).", "PBEsol+U DFPT permittivity and Born charges with their ground state (36 atoms, 54 k-points, further k-points of its own for the field's response, spin-polarised): 1.9 min on 16 vCPUs (AMD EPYC).", "phonopy, phonon spectrum and thermal properties from given force constants (18 atoms): 5 s on 4 vCPUs (AMD EPYC).", "phonopy, phonon density of states from given force constants (18 atoms): 3 s on 4 vCPUs (AMD EPYC).", "phonopy, phonon dispersion from given force constants (18 atoms): 2 s on 4 vCPUs (AMD EPYC).", "Together these used 30 vCPU-hours."]}}